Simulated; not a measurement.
{"formula": "Sr2GaSbO6", "space_group": "Fm-3m", "property": "band gap under pressure", "method": {"name": "r²SCAN, from cells of slightly less and more volume with the shape and atoms relaxed, at 0 K", "program": "dft", "known_error": "In our tests of r²SCAN on nine mostly stiff crystals without moments, the gap's dE/d ln V was on average 1.0 eV from the measured one and its dE/dP 7 meV per GPa, though a soft crystal's error per GPa can be many times that."}, "notes": ["The slopes leave out spin–orbit coupling, which can change them.", "The remaining notes are on the crystal's structure and ground state.", "A real form can lie above another if it is made at high pressure or temperature. DFT can also misrank two forms, as r²SCAN puts rutile above anatase, and hcp Co above bcc.", "The gap in r²SCAN is typically 20 to 30% too narrow, by our tests."], "caution": "The crystal's structure or ground state is in some doubt; see the notes after the results.", "structure": {"cell": {"a": 7.875}, "sites": [["Sr", "8c", 0.25, 0.25, 0.25], ["Ga", "4a", 0, 0, 0], ["Sb", "4b", 0.5, 0.5, 0.5], ["O", "24e", 0.2501, 0, 0]], "relaxed_in": "r²SCAN", "starting_structure": "a calculated one from the Materials Project"}, "values": {"gap_slope_with_pressure_meV_per_GPa": 73.5, "gap_slope_with_log_volume_eV": -12.6, "least_direct_gap_slope_with_log_volume_eV": -12.6, "hydrostatic_bulk_modulus_GPa": 171}, "ground_state": {"method": "r²SCAN", "program": "dft", "energy_above_hull_meV_per_atom": 6, "band_gap_eV": 1.94, "band_gap_with_spin_orbit_eV": 1.94, "magnetic_order": "none"}, "notes_on_the_results": {"notes": ["With 2% less and more volume (steps of 0.02 in ln V), and the shape and atoms relaxed, the pressure changes by +3.59 and −3.27 GPa, which is a bulk modulus of 171 GPa.", "The r²SCAN gap changes by +255 meV when squeezed and by −249 meV when stretched, so dE/d ln V is −12.60 eV and dE/dP is 73.5 meV per GPa.", "The gap stays direct, so the least direct gap has nearly the same slope.", "The remaining notes are on the crystal's structure and ground state.", "The crystal lies 6 meV per atom above another structure of this formula, one from the Materials Project in space group I4/m."]}, "run_times": {"this_property": ["r²SCAN relaxation in a fixed cell, 3 runs (10 atoms, 7×7×7 k-mesh): from 8 s (2 steps) to 12 s (3 steps) on 4 vCPUs (AMD EPYC), summing to 31 s.", "r²SCAN single point with band energies, 3 runs (10 atoms, 4×4×4 k-mesh): from 7 s (bands at 20 k-points) to 7 s (bands at 22 k-points) on 4 vCPUs (AMD EPYC), summing to 21 s.", "Together these used 3.5 vCPU-minutes."]}}